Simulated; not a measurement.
{"material": "Ag(001) on Mo-ended SrMoO₃(001) (cubic perovskite structure)", "family": "metal films on metallic oxides", "design": {"metal": "Ag(001)", "substrate": "SrMoO3(001):Mo"}, "interface": "Ag(001) on Mo-ended SrMoO₃(001) (cubic perovskite structure)", "metal_structure": "fcc", "model": "A clean film on a clean face, at 0 K. It is strained to a common cell with at least six of its atoms to a layer, and never to a smaller one or a multiple of that, even where the two lattices match, so it usually meets the face at many different sites. The work of adhesion is the work to part them, or twice the metal's surface energy if that is less. The contact angle follows from it by the Young–Dupré equation.", "method": "r²SCAN+rVV10 with PAW at 450 eV, in the DFT code. The learned potential PET-MAD searched for the face's reconstruction and the film's placing, and DFT relaxed the lowest that it found, with the ceramic's lower half held and the film's outer layers rigid. There is no dipole correction. Each material's crystal and surface energy, and an insulator's band edges, were calculated once beforehand, and aren't among this design's timed runs.", "check_against_measurements": {"summary": "No measurement of wetting was found for these crystals, so the values are unchecked. On insulating oxides and halides, the same method's changes were 0.73 J/m² off, against 0.84 for predicting none.", "properties": {}}, "warnings": ["This face's ending names its highest atoms, or an ionic crystal's highest cation, which needn't make up its whole outer plane."], "caution": "Some of these results are doubtful; see the notes after them.", "work_of_adhesion_J_per_m2": 1.23, "work_to_part_J_per_m2": 1.23, "work_to_part_before_sides_relax_J_per_m2": 1.35, "work_to_part_by_PET_MAD_J_per_m2": 0.82, "given_back_as_sides_relax_J_per_m2": {"film": 0.02, "ceramic": 0.1}, "contact_angle_degrees": 93, "metal_surface_energy_J_per_m2": 1.29, "ceramic_surface_energy_mean_of_both_faces_J_per_m2": 1.56, "first_layer_above_highest_ceramic_atom_angstrom": 2.55, "first_layer_to_nearest_ceramic_atom": {"Ag–Sr": {"least_angstrom": 4.38, "mean_angstrom": 4.69, "film_atoms": 9, "film_atoms_near_the_least": 5, "near_means_within_angstrom": 0.35}, "Ag–O": {"least_angstrom": 2.6, "mean_angstrom": 2.88, "film_atoms": 9, "film_atoms_near_the_least": 4, "near_means_within_angstrom": 0.35}, "Ag–Mo": {"least_angstrom": 2.81, "mean_angstrom": 3.1, "film_atoms": 9, "film_atoms_near_the_least": 4, "near_means_within_angstrom": 0.35}}, "in_the_top_angstrom_of_a_cell_of_the_bare_face": "2 O and 1 Mo", "area_angstrom2": 78.4, "film_principal_strains": [0.0245, 0.0245], "angle_as_laid_between_film_shortest_in_plane_bond_and_face_shortest_repeat_degrees": 26.6, "k_mesh": [3, 3, 1], "crystals": ["SrMoO₃ is indexed in Pm-3m, with a = 3.961 Å, as DFT relaxed it. It started from the Materials Project's entry mp-18747, which PET-MAD relaxed first."], "structure_relaxed_by_PET_MAD": {"cell_angstrom": [[3.961, 7.922, 0.0], [-7.922, 3.961, 0.0], [0.0, 0.0, 29.559]], "elements": ["Sr", "Sr", "Sr", "Sr", "Sr", "O", "O", "O", "O", "O", "Mo", "Mo", "Mo", "Mo", "Mo", "O", "O", "O", "O", "O", "O", "O", "O", "O", "O", "Sr", "Sr", "Sr", "Sr", "Sr", "O", "O", "O", "O", "O", "Mo", "Mo", "Mo", "Mo", "Mo", "O", "O", "O", "O", "O", "O", "O", "O", "O", "O", "Sr", "Sr", "Sr", "Sr", "Sr", "O", "O", "O", "O", "O", "Mo", "Mo", "Mo", "Mo", "Mo", "O", "O", "O", "O", "O", "O", "O", "O", "O", "O", "Ag", "Ag", "Ag", "Ag", "Ag", "Ag", "Ag", "Ag", "Ag", "Ag", "Ag", "Ag", "Ag", "Ag", "Ag", "Ag", "Ag", "Ag", "Ag", "Ag", "Ag", "Ag", "Ag", "Ag", "Ag", "Ag", "Ag", "Ag", "Ag", "Ag", "Ag", "Ag", "Ag", "Ag", "Ag", "Ag"], "positions_angstrom": [[-1.969, 5.946, 5.728], [-1.969, 9.906, 5.728], [-5.93, 5.946, 5.728], [1.992, 5.946, 5.728], [-1.969, 1.985, 5.728], [-3.965, 3.96, 5.5], [-3.965, 7.921, 5.5], [3.957, 7.921, 5.5], [-0.004, 3.96, 5.5], [-0.004, 7.921, 5.5], [-3.962, 3.962, 7.504], [-3.962, 7.923, 7.504], [-0.0, 0.001, 7.504], [-0.0, 3.962, 7.504], [-0.0, 7.923, 7.504], [-1.981, 3.962, 7.519], [-1.981, 7.923, 7.519], [-5.942, 3.962, 7.519], [1.98, 3.962, 7.519], [1.98, 7.923, 7.519], [-3.961, 5.942, 7.52], [-3.961, 9.903, 7.52], [0.0, 1.981, 7.52], [0.0, 5.942, 7.52], [-3.96, 1.981, 7.52], [-1.98, 5.941, 9.514], [-1.98, 9.902, 9.514], [-5.941, 5.942, 9.514], [1.98, 5.941, 9.514], [-1.98, 1.98, 9.514], [-3.961, 3.961, 9.514], [-3.961, 7.922, 9.514], [0.0, 0.0, 9.514], [-0.0, 3.961, 9.514], [-0.0, 7.922, 9.514], [-3.961, 3.961, 11.491], [-3.958, 7.923, 11.475], [0.0, 0.003, 11.475], [0.001, 3.958, 11.474], [-0.003, 7.922, 11.474], [-1.98, 3.959, 11.472], [-1.98, 7.923, 11.448], [-5.939, 3.965, 11.472], [1.984, 3.963, 11.464], [1.979, 7.924, 11.466], [-3.954, 5.94, 11.471], [-3.957, 9.905, 11.466], [0.004, 1.98, 11.446], [0.004, 5.938, 11.465], [-3.96, 1.981, 11.471], [-1.998, 5.955, 13.621], [-1.965, 9.901, 13.626], [-5.951, 5.929, 13.626], [1.979, 5.944, 13.607], [-1.975, 2.0, 13.621], [-3.959, 3.961, 13.488], [-3.935, 7.925, 13.447], [-7.922, 3.991, 13.448], [0.007, 3.934, 13.445], [-0.027, 7.919, 13.445], [-3.956, 3.973, 15.488], [-3.974, 7.936, 15.432], [-7.927, 3.954, 15.432], [0.004, 3.982, 15.43], [0.016, 7.925, 15.428], [-1.972, 4.002, 15.426], [-1.98, 7.932, 15.382], [-5.946, 3.942, 15.423], [-5.931, 7.94, 15.373], [1.972, 7.915, 15.372], [-3.986, 5.954, 15.428], [-3.97, 9.919, 15.376], [-0.003, 1.988, 15.385], [0.014, 5.939, 15.37], [-3.926, 1.979, 15.422], [-7.369, 13.912, 17.96], [-4.602, 12.675, 18.086], [-9.912, 15.396, 17.96], [-8.587, 11.294, 18.105], [-5.914, 10.022, 17.948], [-11.181, 12.646, 18.084], [-5.871, 16.457, 17.964], [-3.242, 15.266, 18.098], [-8.43, 17.945, 17.97], [-7.894, 15.929, 19.942], [-5.291, 14.604, 20.021], [-2.567, 13.307, 20.02], [-9.234, 13.335, 20.02], [-6.593, 11.981, 19.984], [-3.936, 10.682, 19.981], [-10.53, 10.61, 20.022], [-7.89, 9.314, 19.99], [-5.227, 8.025, 19.988], [-7.234, 13.956, 22.021], [-4.593, 12.636, 22.021], [-9.874, 15.276, 22.021], [-8.554, 11.315, 22.021], [-5.914, 9.995, 22.021], [-11.195, 12.636, 22.021], [-5.914, 16.597, 22.021], [-3.273, 15.276, 22.021], [-8.554, 17.917, 22.021], [-7.894, 15.936, 24.059], [-5.253, 14.616, 24.059], [-2.613, 13.296, 24.059], [-9.214, 13.296, 24.059], [-6.574, 11.976, 24.059], [-3.933, 10.655, 24.059], [-10.535, 10.655, 24.059], [-7.894, 9.335, 24.059], [-5.253, 8.015, 24.059]]}, "structure_relaxed_by_DFT": {"cell_angstrom": [[3.961, 7.922, 0.0], [-7.922, 3.961, 0.0], [0.0, 0.0, 29.559]], "elements": ["Sr", "Sr", "Sr", "Sr", "Sr", "O", "O", "O", "O", "O", "Mo", "Mo", "Mo", "Mo", "Mo", "O", "O", "O", "O", "O", "O", "O", "O", "O", "O", "Sr", "Sr", "Sr", "Sr", "Sr", "O", "O", "O", "O", "O", "Mo", "Mo", "Mo", "Mo", "Mo", "O", "O", "O", "O", "O", "O", "O", "O", "O", "O", "Sr", "Sr", "Sr", "Sr", "Sr", "O", "O", "O", "O", "O", "Mo", "Mo", "Mo", "Mo", "Mo", "O", "O", "O", "O", "O", "O", "O", "O", "O", "O", "Ag", "Ag", "Ag", "Ag", "Ag", "Ag", "Ag", "Ag", "Ag", "Ag", "Ag", "Ag", "Ag", "Ag", "Ag", "Ag", "Ag", "Ag", "Ag", "Ag", "Ag", "Ag", "Ag", "Ag", "Ag", "Ag", "Ag", "Ag", "Ag", "Ag", "Ag", "Ag", "Ag", "Ag", "Ag", "Ag"], "positions_angstrom": [[-1.969, 5.946, 5.728], [-1.969, 9.906, 5.728], [-5.93, 5.946, 5.728], [1.992, 5.946, 5.728], [-1.969, 1.985, 5.728], [-3.965, 3.96, 5.5], [-3.965, 7.921, 5.5], [3.957, 7.921, 5.5], [-0.004, 3.96, 5.5], [-0.004, 7.921, 5.5], [-3.962, 3.962, 7.504], [-3.962, 7.923, 7.504], [-0.0, 0.001, 7.504], [-0.0, 3.962, 7.504], [-0.0, 7.923, 7.504], [-1.981, 3.962, 7.519], [-1.981, 7.923, 7.519], [-5.942, 3.962, 7.519], [1.98, 3.962, 7.519], [1.98, 7.923, 7.519], [-3.961, 5.942, 7.52], [-3.961, 9.903, 7.52], [0.0, 1.981, 7.52], [0.0, 5.942, 7.52], [-3.96, 1.981, 7.52], [-1.98, 5.941, 9.514], [-1.98, 9.902, 9.514], [-5.941, 5.942, 9.514], [1.98, 5.941, 9.514], [-1.98, 1.98, 9.514], [-3.961, 3.961, 9.514], [-3.961, 7.922, 9.514], [0.0, 0.0, 9.514], [0.0, 3.961, 9.514], [0.0, 7.922, 9.514], [-3.962, 3.961, 11.471], [-3.958, 7.925, 11.463], [-0.003, 0.005, 11.463], [0.002, 3.959, 11.462], [-0.004, 7.92, 11.462], [-1.981, 3.959, 11.462], [-1.981, 7.922, 11.446], [-5.942, 3.964, 11.463], [1.983, 3.96, 11.448], [1.977, 7.925, 11.449], [-3.96, 5.942, 11.463], [-3.96, 9.906, 11.45], [-0.0, 1.982, 11.446], [-0.002, 5.94, 11.447], [-3.965, 1.981, 11.462], [-1.987, 5.945, 13.583], [-1.972, 9.909, 13.586], [-5.94, 5.937, 13.586], [1.981, 5.945, 13.569], [-1.981, 1.991, 13.583], [-3.961, 3.962, 13.444], [-3.956, 7.941, 13.409], [-7.939, 3.97, 13.41], [0.017, 3.961, 13.406], [-0.006, 7.906, 13.407], [-3.958, 3.968, 15.456], [-3.97, 7.931, 15.401], [-7.926, 3.955, 15.402], [0.002, 3.974, 15.398], [0.01, 7.923, 15.398], [-1.971, 3.985, 15.399], [-1.981, 7.927, 15.34], [-5.949, 3.949, 15.398], [-5.928, 7.935, 15.365], [1.968, 7.916, 15.368], [-3.977, 5.953, 15.402], [-3.97, 9.92, 15.372], [-0.003, 1.987, 15.34], [0.009, 5.933, 15.361], [-3.94, 1.975, 15.395], [-7.302, 13.932, 17.945], [-4.577, 12.626, 18.069], [-9.894, 15.333, 17.946], [-8.544, 11.321, 18.082], [-5.917, 10.005, 17.947], [-11.207, 12.615, 18.068], [-5.891, 16.527, 17.948], [-3.286, 15.288, 18.08], [-8.496, 17.936, 17.949], [-7.895, 15.933, 19.894], [-5.289, 14.605, 19.96], [-2.579, 13.3, 19.964], [-9.225, 13.327, 19.963], [-6.573, 11.982, 19.961], [-3.926, 10.654, 19.955], [-10.53, 10.617, 19.96], [-7.9, 9.332, 19.965], [-5.252, 8.008, 19.958], [-7.234, 13.955, 21.929], [-4.594, 12.635, 21.929], [-9.875, 15.276, 21.929], [-8.554, 11.315, 21.929], [-5.914, 9.994, 21.929], [-11.195, 12.635, 21.929], [-5.914, 16.596, 21.929], [-3.273, 15.276, 21.929], [-8.554, 17.916, 21.929], [-7.894, 15.936, 23.966], [-5.254, 14.615, 23.966], [-2.613, 13.295, 23.966], [-9.215, 13.295, 23.966], [-6.574, 11.975, 23.966], [-3.933, 10.654, 23.966], [-10.535, 10.654, 23.966], [-7.894, 9.334, 23.966], [-5.254, 8.014, 23.966]]}, "notes_on_the_results": {"known_limit": "There is no Hubbard U, and no spin unless the metal is a magnet, so the oxide's metal ions at the cut face may be poorly described. "}, "run_times": ["search of a film's placings with PET-MAD (111 atoms): 85 s on 16 vCPUs (AMD EPYC).", "r²SCAN+rVV10 relaxation of a slab, 5 runs (36 to 111 atoms): 55 to 345 s each on 16 vCPUs (AMD EPYC)."]}